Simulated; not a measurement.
{"formula": "Ba2MgC6O6N6", "space_group": "R-3", "property": "point defect", "of": {"defect": "O on N's site"}, "method": {"name": "HSE06 supercell at one k-point, with the atoms held where r²SCAN left them after a search in PBEsol, and corrected for its size", "program": "VASP 6.6.1, with our DFT code for the band gap and the permittivities, and pydefect 0.10.1 for the correction"}, "notes": ["Charges from +1 to −3 were calculated, in a supercell of 84 atoms whose images lie 9.9 Å apart. There, at one mean-value k-point, away from Γ, VASP relaxed 18 defect structures with PBEsol, and then, with r²SCAN, the best at each charge that the defect held. A relaxation stops, often at its first step in the second functional, once it is predicted to gain under 4 meV more in the first or 8 meV in the second, and that gain is counted. One that runs out of steps may have up to 50 meV left. The size correction (after Kumagai and Oba) uses a static permittivity of 6.9 to 8.7 by axis.", "Only the nearest neighbours are listed, so longer bonds may be left out.", "The remaining notes are on the crystal's structure and ground state.", "The gap in r²SCAN is typically 20 to 30% too narrow, by our tests."], "caution": "Some of these results are doubtful; see the notes after them.", "values": {"host_band_gap_eV": 5.69, "stable_charges": [1, -1], "further_charges_may_be_stable": true, "transition_levels": [{"charges": "+1/-1", "above_valence_band_eV": 4.32, "below_conduction_band_eV": 1.38}]}, "structure": {"cell": {"a": 6.986, "c": 16.975}, "sites": [["Ba", "6c", 0, 0, 0.216], ["Mg", "3a", 0, 0, 0], ["C", "18f", 0.0583, 0.2121, 0.5896], ["O", "18f", 0.0265, 0.7772, 0.0778], ["N", "18f", 0.0595, 0.219, 0.4101]], "relaxed_in": "r²SCAN", "starting_structure": "a measured one from the Crystallography Open Database"}, "ground_state": {"method": "r²SCAN", "program": "our DFT code", "energy_above_hull_meV_per_atom": 2, "magnetic_order": "none"}, "notes_on_the_results": {"notes": ["VASP then ran HSE06 on four of the defect's structures and on the perfect cell, with the atoms held. Those are the states that were stable in r²SCAN or might become so, and the hybrid hasn't tested any other charge. The valence-band top is the perfect cell's highest level, moved by r²SCAN's step from its k-point to the true top, and the gap of 5.7 eV is HSE06's by our DFT code.", "As the Fermi level rises through the gap, the defect's charge goes from +1 to −1. (+1/−1) lies 4.32 eV above the valence-band top and 1.38 eV below the conduction-band bottom. It takes more than one electron at once, but there the charge 0 lies 0.03 eV higher, so near that a negative U isn't shown.", "Counting from the valence-band top, the study from r²SCAN's energies, in the same gap, has (+1/0) at 4.18 eV; (0/−1) at 4.19 eV.", "At a charge of +1, it has 2 C at 1.39 Å, where N had 2 C at 1.35 Å. At a charge of −1, it has 1 C at 1.27 Å, where N had 2 C at 1.35 Å (of which 1 C is now 2.45 Å away), and lies 0.8 Å off the site.", "HSE06 often makes so wide a gap too narrow, by a few tenths of an eV or, in the widest, by over 2 eV, so levels may lie further from one edge or both than is given, and one just inside the true gap may be missed."], "on_the_method": {"known_error": "This sort of defect wasn't checked systematically, but donors' levels deeper than 0.1 eV were 0.3 eV from measured ones on average, and anion vacancies' 0.5 eV."}}, "run_times": {"this_property": ["Our DFT code, r²SCAN single point (21 atoms, 50 k-points): 9 s on 4 vCPUs (AMD EPYC).", "Our DFT code, HSE06 single point with band energies (21 atoms, 3×3×3 k-mesh, bands at 2 k-points): 35 s on 16 vCPUs (AMD EPYC).", "Our DFT code, r²SCAN single point with band energies (21 atoms, 98 k-points, bands at 4 k-points): 12 s on 4 vCPUs (AMD EPYC).", "Our DFT code, r²SCAN DFPT Γ-point phonons, permittivity and Born charges with their ground state (21 atoms, 50 k-points, further k-points of its own for the field's response): 28 s on 16 vCPUs (AMD EPYC).", "pydefect, finite-size charge corrections, 21 runs: 2 to 3 s each on 4 vCPUs, summing to 54 s.", "Its runs, timed or not, include those on the perfect crystal, and the semilocal search for the defect's structures."]}}